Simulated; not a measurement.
{"formula": "ZrW2O8", "space_group": "P2_13", "property": "the elastic constants, and the bulk, shear and Young's moduli", "method": {"name": "small strains, starting from the crystal as relaxed in r²SCAN+rVV10", "program": "our DFT code", "run_in": "r²SCAN+rVV10", "as_run": ["Our DFT code strained the relaxed crystal, in r²SCAN+rVV10."], "in_general": "The cell is strained slightly along each independent direction, its atoms are relaxed, and the elastic constants are read from the stresses, in the ground state's own method and magnetic order. The moduli are Hill's means for a dense polycrystal at 0 K. They say how a perfect crystal gives at first, and nothing of when it yields or breaks. Our DFT code, VASP or ABINIT gives the forces and stresses, and our own scripts fit the constants to them. Outside our DFT code they also relax the atoms, and they correct VASP's stress for its cutoff."}, "notes": ["Our DFT code strained the relaxed crystal, in r²SCAN+rVV10."], "values": {"bulk_modulus_in_GPa": 101, "shear_modulus_in_GPa": 31, "Young's_modulus_in_GPa": 85}, "structure": {"cell": {"a": 9.185}, "sites": [["Zr", "4a", 0.2517, 0.2517, 0.2517], ["W", "4a", 0.5912, 0.5912, 0.5912], ["W", "4a", 0.8492, 0.8492, 0.8492], ["O", "4a", 0.4834, 0.4834, 0.4834], ["O", "4a", 0.7402, 0.7402, 0.7402], ["O", "12b", 0.036, 0.8062, 0.8163], ["O", "12b", 0.0439, 0.3031, 0.1883]], "relaxed_in": "r²SCAN+rVV10", "starting_structure": "a measured one from the Crystallography Open Database"}, "notes_on_the_results": {"notes": ["Elastic constants in GPa (atoms relaxed under strains of about 1%): C₁₁ = 156, C₁₂ = 73.0, C₄₄ = 25.8.", "A polycrystal, by Hill's mean: bulk modulus 101 GPa, shear modulus 31.2 GPa, Young's modulus 84.7 GPa, Poisson's ratio 0.36."]}, "run_times": {"this_calculation": ["Our DFT code, r²SCAN+rVV10 relaxation in a fixed cell for the elastic constants, 3 runs (44 atoms, 32 k-points): from 27 s (3 steps) to 2.0 min (6 steps) on 16 vCPUs (Intel Xeon), summing to 4.3 min."]}}